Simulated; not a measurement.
{"formula": "La2SnF8", "space_group": "C2/m", "property": "relaxed structure and formation energy", "method": {"name": "r²SCAN", "program": "dft", "known_error": "On oxides and halides in our tests, it missed measured formation enthalpies by 0.07 eV per atom and volumes by 1% on average. Its competing phases and elements may have used any of our builds. Put on one zero, their energies agreed within 0.13 meV per atom in nine of ten, but about one magnetic run in fifty ended in another state."}, "notes": ["The values with spin–orbit coupling rest on a further run, with no atom moved. All the others leave it out.", "The hull is built from a list of measured and predicted phases of these elements, in the same method. Most of those were relaxed by a learned potential and then loosely by DFT, which in a few left the potential's cell as it was.", "A label such as F1 counts that element's sites, in the structure's order.", "The formation energy is relative to double hcp La, grey Sn and F₂ molecules.", "Our list of phases has no other structure of this formula, so none was compared.", "The gap of a halide in r²SCAN is typically 25 to 35% too narrow, by our tests."], "values": {"formation_energy_eV_per_atom": -3.871, "energy_above_hull_meV_per_atom": 64, "cohesive_energy_eV_per_atom": 5.52, "band_gap_eV": 4.67, "gap_is_direct": false, "least_direct_gap_eV": 4.83, "density_g_per_cm3": 5.79, "volume_Å3_per_atom": 14.3, "magnetic_order": "none", "formation_energy_with_spin_orbit_eV_per_atom": -3.868, "band_gap_with_spin_orbit_eV": 4.62, "least_direct_gap_with_spin_orbit_eV": 4.76, "dimensions_of_bonding": 3, "is_polar": false, "nearest_neighbours_Å": {"La–F": 2.38, "Sn–F": 2.46}, "neighbours": {"La": "9 F at 2.38 to 2.62 Å [1 more F at 3.08 Å]", "Sn": "8 F (2 at 2.46, 4 at 2.50 and 2 at 2.66 Å) [SnF₈ cube]", "F1": "2 La at 2.42 Å and 1 Sn at 2.46 Å", "F2": "3 La (1 at 2.45 and 2 at 2.57 Å) and 1 Sn at 2.66 Å", "F3": "3 La (1 at 2.38 and 2 at 2.62 Å)", "F4": "1 La at 2.39 Å and 2 Sn at 2.50 Å"}, "lowest_mixture_of_other_formulas": [{"formula": "LaF3", "space_group": "P-3c1", "share_of_atoms": 0.727, "formation_energy_eV_per_atom": -4.508, "structure_is_from": "the Materials Project"}, {"formula": "SnF2", "space_group": "Pbcn", "share_of_atoms": 0.273, "formation_energy_eV_per_atom": -2.406, "structure_is_from": "our own calculations"}], "energy_above_that_mixture_meV_per_atom": 64}, "structure": {"cell": {"a": 14.515, "b": 4.006, "c": 5.841, "beta": 112.19}, "sites": [["La", "4i", 0.3286, 0, 0.3261], ["Sn", "2a", 0, 0, 0], ["F", "4i", 0.0973, 0, 0.4479], ["F", "4i", 0.1754, 0, 0.9542], ["F", "4i", 0.2896, 0, 0.6859], ["F", "4i", 0.4731, 0, 0.2219]], "relaxed_in": "r²SCAN", "before_relaxation": {"source": "a calculated one from the Alexandria database", "space_group": "C2/m", "cell": {"a": 15.08, "b": 3.981, "c": 5.864, "beta": 110.76}, "sites": [["La", "4i", 0.3254, 0, 0.3198], ["Sn", "2a", 0, 0, 0], ["F", "4i", 0.0981, 0, 0.449], ["F", "4i", 0.1787, 0, 0.9588], ["F", "4i", 0.2851, 0, 0.6766], ["F", "4i", 0.4633, 0, 0.2043]]}}, "notes_on_the_results": {"notes": ["DFT reaches this structure both by itself and after a learned potential has taken the relaxation's first steps. No distortion of lower symmetry was looked for, except any that an order of spins or orbitals brings, so the crystal may be unstable against one.", "Through its 9 F, La shares faces with 2 La, edges with 4 La and 2 Sn, and corners with 3 Sn. Through its 8 F, Sn shares edges with 4 La and 2 Sn, and corners with 6 La.", "The SnF₂ in the mixture lies 4 meV per atom below a measured form, which is in space group C2/c (COD 1523455).", "No moments survive from a start with parallel spins.", "The band gap is indirect, from the zone-boundary point k = (0.5, 0.5, 0) to the zone-boundary point k = (1, 0, 0). The least direct gap lies at the zone-boundary point k = (0.5, 0.5, 0). Here k is in the reciprocal axes of the conventional cell."]}, "run_times": {"relaxation_and_ground_state": ["The learned potential PET-MAD, first guess at the structure, which DFT may not use (11 atoms): 12 s on 4 vCPUs (AMD EPYC).", "r²SCAN single point, 3 runs (11 atoms): from 6 s (48 k-points) to 12 s (60 k-points, spin-polarised) on 4 vCPUs (AMD EPYC), summing to 29 s.", "r²SCAN relaxation, 3 runs (11 atoms): from 13 s (48 k-points, 4 steps) to 16 s (48 k-points, 6 steps) on 4 vCPUs (AMD EPYC), summing to 44 s.", "r²SCAN relaxation (11 atoms, 243 k-points, 2 steps): 8 s on 16 vCPUs (AMD EPYC).", "r²SCAN single point with band energies, 2 runs (11 atoms, 64 k-points): 10 s (bands at 28 k-points) and 14 s (bands at 112 k-points) on 4 vCPUs (AMD EPYC).", "r²SCAN+SOC single point with band energies (11 atoms, 48 k-points, bands at 12 k-points): 8 s on 16 vCPUs (AMD EPYC).", "Together these used 12 vCPU-minutes."]}}